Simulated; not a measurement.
{"formula": "Ti2MoIr", "space_group": "Fm-3m", "property": "orbital make-up of the electronic states", "method": {"name": "r²SCAN, with Löwdin's projections of the states", "program": "our DFT code", "known_error": "In our tests on 61 crystals, our DFT code and VASP agreed within 0.05 eV on a centre and 1 point on a share nine times in ten, but another choice of orbitals often changes a share by 10 to 60% of itself, and typically moves a centre by 0.1 eV, or by 0.3 for an early metal's d and 0.7 for a metal's p."}, "notes": ["Our DFT code projects the states on free atoms' orbitals, made orthogonal by Löwdin's method, and our own script averages over energy, so counts and shares are approximate.", "A shell's centre is the mean energy of the middle 80% of its filled states, over all its element's atoms, and its marks are the means around their 10% and 90% points. Its count includes its share of the bonds, so a formally empty shell has one too.", "Energies are from the Fermi level, and states are counted down to −12 eV, or −17 for Ti 3d and Mo 4d. A shell may have gaps between its marks, so its centre is a mean and needn't be a level. Weight in a distant band can pull a mark far out, and the centre too.", "Densities of states are of both spins, and are converged to about 5%, except beside narrow peaks and in dips. Those at the Fermi level are averaged over about 0.1 eV, so beside a steep edge they take in its tail.", "The rest of the states lies in shells that aren't named, such as most elements' outer s, or in no orbital, as between the atoms. Most metals' empty p shells aren't projected on, so their neighbours' counts and shares take in part of that weight.", "These states are calculated without spin–orbit coupling, which would split Ir 5d."], "values": {"filled_shells": {"Ti 3d": {"electrons_per_atom": 2.8, "centre_eV": -1.93, "lower_mark_eV": -4.2, "upper_mark_eV": -0.4}, "Mo 4d": {"electrons_per_atom": 5.6, "centre_eV": -1.6, "lower_mark_eV": -4.2, "upper_mark_eV": -0.4}, "Ir 5d": {"electrons_per_atom": 7.9, "centre_eV": -3.36, "lower_mark_eV": -4.3, "upper_mark_eV": -1.5}}, "states_at_the_fermi_level_per_eV_per_atom": 0.94, "mean_states_per_eV_per_atom_in_ranges_from_the_fermi_level": {"−1.5 to 0 eV": 1.35, "−0.3 to 0 eV": 0.89, "0 to 0.3 eV": 0.58, "0 to 1.5 eV": 0.42}, "shares_at_the_fermi_level_percent": {"Mo 4d": 41, "Ti 3d": 27, "Ir 5d": 19, "the rest": 13}, "states_at_the_fermi_level_per_eV_per_atom_of_its_element": {"Ti 3d": 0.51, "Mo 4d": 1.53, "Ir 5d": 0.7}}, "structure": {"cell": {"a": 6.22}, "sites": [["Ti", "8c", 0.25, 0.25, 0.25], ["Mo", "4a", 0, 0, 0], ["Ir", "4b", 0.5, 0.5, 0.5]], "relaxed_in": "r²SCAN", "starting_structure": "a calculated one from the Materials Project"}, "ground_state": {"method": "r²SCAN", "program": "our DFT code", "energy_above_hull_meV_per_atom": 0, "magnetic_order": "none"}, "notes_on_the_results": {"notes": ["Within 1.5 eV of the Fermi level the density of states, per eV and atom and averaged over about 0.1 eV, is highest (1.89) at −0.90 eV. It stays above half of that from −1.38 to −0.33 eV. Within 1.5 eV of the Fermi level it is lowest (0.14) at +0.45 eV."]}, "run_times": {"this_property": ["Our DFT code, r²SCAN single point with density of states (4 atoms, 10×10×10 k-mesh, 18×18×18 k-mesh for the density of states): 18 s on 4 vCPUs (Intel Xeon)."]}}